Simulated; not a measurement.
{"formula": "C11H16Cl2HgN4", "space_group": "P-1", "property": "refractive index and optical absorption", "method": {"name": "r²SCAN+rVV10 by independent particles, moved to HSE06's gap, without excitons, local fields, phonons or spin–orbit coupling", "program": "dft", "known_error": "In our tests on three crystals of molecules or rare-gas atoms the refractive index was 6 to 9% too high, partly because their relaxed cells are denser than the measured ones."}, "notes": ["Local fields, which are strong in a molecule or a molecular ion, would lower the index most along its bonds, and can halve the birefringence. If p, d or f levels of Hg form a band edge, spin–orbit coupling mixes them, which can brighten a weak or forbidden transition, though not one that parity forbids, and can shrink the spread between polarisations.", "The onsets rest on HSE06's gap, which is too narrow in such crystals, and leave out excitons, which lower a real edge and so take back much of that error, or reverse it. In our two tests, that gap lay 0.3 and 0.4 eV above the measured edge of absorption.", "The remaining notes are on the crystal's structure and ground state.", "In a crystal of molecules, the gap in r²SCAN+rVV10 was typically 35 to 45% narrower than by G₀W₀ in our tests."], "values": {"refractive_index_at_long_wavelengths": 1.74, "electronic_permittivity": 3.01, "refractive_index_at_589_nm": 1.77, "refractive_index_at_589_nm_by_polarisation": {"at 39° from c": 1.7, "at 39° from a": 1.76, "at 54° from b": 1.84}, "birefringence_at_long_wavelengths": 0.135, "birefringence_at_589_nm": 0.146, "abbe_number": 33, "onset_of_direct_absorption_at_1_per_μm_eV": 4.83, "onset_above_band_gap_eV": 0.08, "onset_of_direct_absorption_at_10_per_μm_eV": 5.46, "direct_absorption_at_589_nm_per_μm": 0, "efficiency_of_an_ideal_solar_cell_0.5_μm_thick_by_direct_absorption_percent": 0.0}, "structure": {"cell": {"a": 7.539, "b": 9.053, "c": 11.458, "alpha": 67.98, "beta": 71.86, "gamma": 81.11}, "sites": [["N", "2i", 0.0762, 0.4556, 0.2281], ["N", "2i", 0.0817, 0.5975, 0.1279], ["N", "2i", 0.2433, 0.5499, 0.6424], ["N", "2i", 0.3143, 0.4086, 0.7115], ["H", "2i", 0.0187, 0.6729, 0.5737], ["H", "2i", 0.027, 0.4615, 0.617], ["H", "2i", 0.0787, 0.1148, 0.3191], ["H", "2i", 0.1115, 0.7733, 0.8733], ["H", "2i", 0.265, 0.1727, 0.3536], ["H", "2i", 0.3087, 0.6581, 0.8144], ["H", "2i", 0.2399, 0.8396, 0.4425], ["H", "2i", 0.3068, 0.1088, 0.2182], ["H", "2i", 0.2804, 0.9016, 0.5605], ["H", "2i", 0.2487, 0.7075, 0.3068], ["H", "2i", 0.3618, 0.3591, -0.0114], ["H", "2i", 0.331, 0.7897, 0.89], ["H", "2i", 0.3679, 0.6806, 0.1581], ["H", "2i", 0.3281, 0.3594, 0.4307], ["H", "2i", 0.4694, 0.8791, 0.4298], ["H", "2i", 0.4513, 0.8147, 0.2047], ["Hg", "2i", 0.1047, 0.1821, 0.8394], ["C", "2i", 0.0495, 0.5593, 0.6442], ["C", "2i", 0.1875, 0.3418, 0.1862], ["C", "2i", 0.2103, 0.1761, 0.2747], ["C", "2i", 0.1973, 0.5741, 0.021], ["C", "2i", 0.2391, 0.7057, 0.8922], ["C", "2i", 0.2671, 0.4151, 0.0536], ["C", "2i", 0.338, 0.8289, 0.4983], ["C", "2i", 0.3754, 0.6614, 0.5776], ["C", "2i", 0.3878, 0.6998, 0.2417], ["C", "2i", 0.462, 0.413, 0.3922], ["C", "2i", 0.4932, 0.4304, 0.692], ["Cl", "2i", 0.1022, 0.1469, 0.6358], ["Cl", "2i", 0.2305, 0.0186, 0.02]], "relaxed_in": "r²SCAN+rVV10", "starting_structure": "a measured one from the Crystallography Open Database"}, "ground_state": {"method": "r²SCAN+rVV10", "program": "dft", "energy_above_hull_meV_per_atom": 217, "magnetic_order": "none"}, "notes_on_the_results": {"notes": ["Every transition is moved up by 0.91 eV, which makes the least direct gap 4.75 eV, as in HSE06. That is also its band gap, to within 0.02 eV.", "The transition across r²SCAN+rVV10's least direct gap, at Γ, is weak: its Kane energy 2|p|²/m is 0.09 eV, as a mean over polarisations. That is summed over the 2 transitions within about 0.03 eV of the lowest. The first transition at that point whose mean Kane energy is 1 eV or more lies 1.15 eV higher.", "Some polarisation reaches 1 per μm at 4.78 eV, and at 4.98 eV all of them do, a spread of 0.20 eV. The first polarisation lies at 42° from b and the last at 55° from c, 79° apart.", "Up to 12 eV, the mean ε₂, smoothed by 0.1 eV, has peaks of 3.8 at 6.5 eV and 2.0 at 7.9 eV.", "The remaining notes are on the crystal's structure and ground state.", "Its volume ends 6% smaller than in the measured structure from which it began. The calculation leaves out thermal and zero-point expansion."]}, "run_times": {"this_property": ["HSE06 single point with band energies (68 atoms, 12 k-points, bands at 6 k-points): 74 s on 32 vCPUs (Intel Xeon).", "r²SCAN+rVV10 single point with independent-particle optics (68 atoms, 36 k-points, 280 bands, k·p interpolation between the k-points): 47 s on 16 vCPUs (AMD EPYC).", "r²SCAN+rVV10 single point with independent-particle optics (68 atoms, 36 k-points, 1 k-point for the optics, 103 empty bands): 39 s on 16 vCPUs (AMD EPYC).", "Together these used 62 vCPU-minutes."]}}